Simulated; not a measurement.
{"formula": "NbVF6", "space_group": "Fm-3m", "property": "effective masses", "method": {"name": "r²SCAN+U without spin–orbit coupling or phonons, as the bare bands' conductivity masses, averaged over each edge's carriers at 300 K", "program": "The DFT code and BoltzTraP2 26.3.1"}, "notes": ["The distance to the next band is the least at one k-point, among the states within 0.1 eV of the edge.", "The masses are averaged over magnetic domains.", "The moments are held in their order, which a real crystal may have lost at 300 K. Another order, even of nearly the same energy, can halve or double a heavy mass.", "These masses can depend strongly on the U, and with the same U two codes differed by a quarter in one of our tests. Real carriers in such a crystal may hop as small polarons, which are left out.", "The remaining notes are on the crystal's structure and ground state.", "r²SCAN+U can choose the wrong magnetic order, or give one to a crystal that really has none."], "caution": "Some of these results are doubtful; see the notes after them.", "values": {"electron_mass_mₑ": 6.2, "electron_density_of_states_mass_mₑ": 19, "effective_density_of_conduction_states_at_300_K_per_cm3": 2.1e+21, "distance_to_the_next_conduction_band_of_its_spin_eV": 0.0, "hole_mass_mₑ": 7.5, "hole_density_of_states_mass_mₑ": 8.5, "effective_density_of_valence_states_at_300_K_per_cm3": 6.3e+20, "distance_to_the_next_valence_band_of_its_spin_eV": 0.48}, "structure": {"cell": {"a": 8.072}, "sites": [["Nb", "4a", 0, 0, 0], ["V", "4b", 0.5, 0.5, 0.5], ["F", "24e", 0.2462, 0, 0]], "relaxed_in": "r²SCAN+U (U = 1 eV on V)", "starting_structure": "a calculated one from the Materials Cloud three-dimensional crystals database, as copied in the data set Massive Atomic Diversity"}, "ground_state": {"method": "r²SCAN+U", "program": "dft", "energy_above_hull_meV_per_atom": 11, "magnetic_order": "antiferromagnetic"}, "notes_on_the_results": {"notes": ["Two bands of one spin meet at the conduction bottom.", "The gap of these bands, 0.61 eV, is well under HSE06's, 2.04, but HSE06 can overstate the gaps of such compounds, so either may be the nearer.", "The magnetic cell is twice as large as the crystal's primitive cell. That folds the bands, so the next band can be the same one, brought from another wavevector.", "The remaining notes are on the crystal's structure and ground state.", "Another structure of this formula, one from the Materials Project in space group R-3, lies 5 meV per atom below the crystal.", "In its magnetic order, a distortion strains the crystal by up to 0.7% and shifts atoms by up to 0.03 Å, which is averaged out in the structure that is given.", "The crystal has moments on Nb, which has no U, and in our tests on such compounds the gap in r²SCAN+U was typically a third of HSE06's."], "on_the_method": {"known_error": "We have no test on magnets or on bands as narrow as its electrons' and holes', whose masses depend strongly on the functional and the U, and whose real carriers often hop as small polarons."}}, "run_times": {"this_property": ["r²SCAN+U single point with band energies, 4 runs (16 atoms, 150 k-points, spin-polarised): from 9 s (bands at 30 k-points) to 32 s (bands at 320 k-points) on 16 vCPUs (AMD EPYC), summing to 82 s.", "r²SCAN+U single point with band energies (16 atoms, 150 k-points, bands at 1 k-point, spin-polarised): 14 s on 4 vCPUs (AMD EPYC).", "BoltzTraP2, band interpolation and Boltzmann transport (16 atoms, 6 bands, 207 irreducible k-points): 3 s on 4 vCPUs (AMD EPYC).", "Together these used 23 vCPU-minutes."]}}